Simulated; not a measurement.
{"formula": "La2MgRh0.5Ti0.5O6", "space_group": "P2_1/c", "property": "random alloy", "of": {"alloy": "La2MgRh1-xTixO6", "x": 0.5}, "method": {"name": "r²SCAN on a special quasirandom cell of 120 atoms, at 0 K and without the entropy of mixing; the gap is HSE06's without spin–orbit coupling, from that cell's highest filled level to its lowest empty one", "program": "The DFT code, and icet 4.0 for the arrangement", "known_error": "In our one test on a magnet of a 4d or 5d metal HSE06's gap was about 2 eV wider than the measured one, and in 44 magnetic insulators of 3d metals it missed by 0.7 eV on average."}, "notes": ["The gap is that of one small arrangement, whose outermost levels may lie on a few atoms, so it can differ in a larger cell.", "In our tests two codes' mixing energies differed by up to 1.3 meV per atom, which here would be 0.05 eV in the interaction parameter.", "Without a U, r²SCAN's gap in a compound with moments on an open d shell can be several times too narrow, or missing.", "HSE06 can hold up the moments of an open d shell, and open a false gap in a compound that is really a metal, or make a real gap far too wide.", "r²SCAN can choose the wrong magnetic order for an end member, or give one to a crystal that really has none.", "Spin–orbit coupling is left out, though it is strong on Rh, and can change or remove the moments, and with them the order and any gap.", "The cell has only 12 shared sites, so it is a rough stand-in for a random alloy.", "The distances are means over each shared site's 6 nearest atoms."], "structure": {"cell": {"a": 5.565, "b": 5.596, "c": 9.638, "beta": 125.23}, "sites": [["La", "4e", 0.2416, 0.0359, 0.7493], ["Mg", "2a", 0, 0, 0], [{"Rh": 0.5, "Ti": 0.5}, "2d", 0.5, 0, 0.5], ["O", "4e", 0.1762, 0.2093, 0.4581], ["O", "4e", 0.2514, 0.7193, 0.4583], ["O", "4e", 0.3331, 0.0165, 0.255]], "relaxed_in": "r²SCAN", "starting_structure": "one between the relaxed La2MgRhO6 and La2MgTiO6, both begun in the structure of La2MgRhO6, which is a measured one from the Crystallography Open Database"}, "values": {"band_gap_eV": 1.57, "mixing_energy_meV_per_atom": 1.1, "interaction_parameter_eV_per_shared_site": 0.044, "formation_energy_eV_per_atom": -3.179, "net_spin_moment_μB_per_atom": 0.05, "mean_sizes_of_spin_moments_in_atomic_spheres_μB": {"Rh": 0.53}, "density_g_per_cm3": 6.41, "volume_Å3_per_atom": 12.26, "volume_above_vegards_law_percent": 0.0, "mean_nearest_neighbour_distances_Å": {"Rh–O": 2.0, "Ti–O": 1.96}}, "ground_state": {"method": "r²SCAN", "program": "dft", "energy_above_hull_meV_per_atom": 1}, "notes_on_the_results": {"notes": ["The cell's spins were started in the ferromagnetic order that was found for La2MgRhO6. No other start was tried, so a lower state may exist, and a real alloy's spins may be disordered. The mixing energy is taken from each end member's own lowest state, which for La2MgTiO6 has no moments.", "The structure is the supercell's average, in La2MgRhO6's symmetry, and the atoms lie up to 0.07 Å from its sites. A learned potential took the relaxation's first steps, and DFT finished it.", "The formation energy is relative to double hcp La, hcp Mg, fcc Rh, ω-Ti (lower in r²SCAN than its usual form) and O₂ molecules."]}, "run_times": {"this_property": ["r²SCAN single point, 2 runs (20 atoms, spin-polarised): 28 s (36 k-points) and 98 s (448 k-points) on 4 vCPUs.", "r²SCAN single point, 13 runs: from 6 s (20 atoms, 120 k-points, light settings) to 94 s (40 atoms, 224 k-points, spin-polarised) on 16 vCPUs (AMD EPYC), summing to 5.5 min.", "r²SCAN single point, 2 runs (spin-polarised): 4 s (20 atoms, 350 k-points) and 5 s (40 atoms, 224 k-points) on one H100 GPU.", "r²SCAN relaxation (20 atoms, 150 k-points, spin-polarised, 9 steps): 56 s on 16 vCPUs (AMD EPYC).", "r²SCAN single point with band energies (20 atoms, 448 k-points, bands at 263 k-points, spin-polarised): 5 s on one H100 GPU.", "r²SCAN single point with band energies, 2 runs (20 atoms, 448 k-points, spin-polarised): 2.4 min (bands at 56 k-points) and 2.7 min (bands at 37 k-points) on 4 vCPUs.", "The learned potential PET-MAD, first guess at the structure, which DFT may not use (20 atoms): 13 s on 4 vCPUs (Intel Xeon).", "r²SCAN single point (20 atoms, 36 k-points, spin-polarised): 17 s on 4 vCPUs (Intel Xeon).", "r²SCAN single point (20 atoms, 150 k-points): 10 s on 16 vCPUs (AMD EPYC).", "r²SCAN single point (120 atoms, 75 k-points, spin-polarised): 9.1 min on 32 vCPUs (AMD EPYC).", "r²SCAN relaxation (20 atoms, 36 k-points, 5 steps): 8 s on 16 vCPUs (AMD EPYC).", "r²SCAN relaxation (120 atoms, 48 k-points, spin-polarised, 6 steps): 11 min on 32 vCPUs (AMD EPYC).", "r²SCAN single point with band energies (20 atoms, 36 k-points, bands at 91 k-points): 16 s on 16 vCPUs (AMD EPYC).", "r²SCAN single point with band energies (20 atoms, 36 k-points, bands at 15 k-points): 12 s on 4 vCPUs (Intel Xeon).", "r²SCAN single point with band energies, 2 runs (120 atoms, 75 k-points, spin-polarised): 16 min (bands at 76 k-points) and 18 min (bands at 98 k-points) on 32 vCPUs (AMD EPYC).", "The learned potential PET-OMat, relaxations of the shaken end members, with the choice of their supercell (120 atoms): 34 s on 4 vCPUs (Intel Xeon).", "icet and the learned potential PET-OMat, search for a special quasirandom structure, and its relaxation to start DFT from (120 atoms): 31 s on 4 vCPUs (Intel Xeon).", "r²SCAN relaxation, unconverged (120 atoms, 48 k-points, spin-polarised, 6 steps): 24 min on 32 vCPUs (AMD EPYC).", "HSE06 single point with band energies (120 atoms, 4 k-points, bands at 2 k-points, spin-polarised): 8.7 min on 32 vCPUs (Intel Xeon).", "Together these used 49 vCPU-hours and 14 s of an H100.", "Its runs, timed or not, include those on its pure end members."]}}